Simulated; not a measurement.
{"material": "amorphous Ta₆₃Si₂₄La₁₃ oxide", "nominal_atomic_percent": {"La": 4.0, "O": 69.23, "Si": 7.38, "Ta": 19.38}, "how_its_cells_were_made": "The learned potential PET-MAD-S 1.6 cooled 6 melts of about 102 atoms (starting temperature 3900 to 4500 K) at 85 to 98 K/ps, with its pressure corrected to DFT's, to 45% of their starting temperature, and then to 300 K in a few ps. VASP, in r²SCAN+rVV10 without spin, then relaxed each glass's atoms and volume at 0 K. Springs kept the hot anions from pairing. So fast a quench leaves more disorder than a real glass has, and the composition may really crystallise or unmix.", "cell": "Number 6 of 6. One cell's values scatter about the glass's.", "atoms_in_the_cell": {"La": 5, "O": 69, "Si": 7, "Ta": 19}, "structure": {"method": "A learned potential's quench, last relaxed in r²SCAN+rVV10 by our DFT code.", "cubic_cell_side_angstrom": 11.014, "positions_angstrom": {"La": [[5.11, 10.2, 7.19], [6.54, 8.56, 0.38], [2.29, 2.24, 9.83], [2.29, 6.32, 1.13], [9.63, 0.71, 0.63]], "O": [[7.27, 4.92, 0.59], [6.6, 8.76, 3.47], [4.73, 5.92, 7.46], [4.63, 1.51, 3.17], [9.8, 0.32, 6.2], [9.74, 2.39, 4.43], [4.33, 10.47, 0.17], [4.69, 6.96, 4.93], [6.11, 0.66, 9.26], [7.34, 2.54, 4.61], [1.65, 4.4, 10.63], [1.09, 9.66, 6.87], [8.35, 7.31, 10.8], [4.43, 3.33, 9.67], [0.53, 8.05, 4.78], [2.24, 2.05, 3.71], [10.46, 5.95, 6.06], [7.73, 10.21, 7.86], [1.97, 4.18, 2.57], [6.66, 5.47, 5.55], [5.18, 5.97, 10.25], [7.95, 10.29, 10.52], [8.12, 7.51, 8.1], [10.98, 7.83, 8.63], [6.82, 1.57, 7.11], [3.66, 10.4, 2.49], [0.25, 5.34, 8.45], [1.98, 9.21, 0.89], [8.72, 1.39, 9.4], [5.59, 8.54, 9.15], [10.79, 2.36, 2.11], [0.89, 0.59, 0.02], [4.32, 4.51, 1.31], [9.09, 6.31, 2.09], [6.84, 3.45, 9.32], [6.0, 2.38, 0.77], [10.18, 3.64, 10.1], [6.65, 6.1, 2.87], [4.02, 0.53, 5.63], [9.58, 9.8, 3.95], [6.78, 8.5, 6.12], [1.86, 9.87, 9.39], [1.14, 10.93, 4.48], [10.84, 4.99, 3.6], [2.12, 3.66, 7.9], [3.61, 8.46, 7.47], [3.13, 9.24, 4.76], [10.65, 9.36, 10.94], [0.11, 7.54, 2.28], [2.68, 7.2, 9.56], [9.55, 8.63, 6.51], [4.23, 7.99, 1.2], [8.35, 1.12, 2.6], [3.4, 2.02, 1.03], [4.63, 4.08, 3.99], [3.87, 1.19, 8.25], [7.46, 10.99, 4.96], [2.89, 5.21, 5.59], [9.14, 2.87, 7.15], [8.31, 3.88, 2.6], [8.69, 9.15, 1.71], [1.75, 6.91, 6.77], [0.76, 3.47, 5.56], [10.94, 6.27, 10.95], [8.6, 7.1, 4.49], [6.44, 10.71, 1.85], [2.4, 6.78, 3.41], [8.79, 5.21, 8.42], [4.97, 3.34, 6.75]], "Si": [[7.82, 5.31, 2.06], [1.1, 10.02, 10.8], [8.45, 2.53, 3.43], [8.04, 8.78, 7.12], [0.24, 4.93, 10.06], [3.56, 9.43, 1.19], [7.64, 0.14, 9.23]], "Ta": [[5.03, 0.88, 1.39], [5.62, 4.22, 10.97], [6.67, 7.13, 4.54], [0.51, 3.16, 3.59], [3.59, 3.2, 2.67], [5.34, 2.29, 8.3], [1.71, 8.42, 8.12], [1.35, 4.78, 6.72], [3.03, 0.18, 4.18], [9.82, 6.68, 7.67], [4.85, 4.89, 5.73], [2.75, 7.44, 5.04], [4.46, 7.09, 8.85], [8.7, 3.42, 8.85], [8.3, 1.54, 5.94], [10.38, 6.76, 3.89], [7.82, 10.21, 3.28], [9.78, 7.78, 0.8], [10.83, 9.92, 5.41]]}}, "density": {"method": "The volume that VASP's r²SCAN+rVV10 gave after the learned potential's quench.", "known_error": "It was 4% from the measured density (root mean square) in 45 oxide glasses and dense films.", "g_per_cm3": 6.75}, "thermal_conductivity": {"method": "Calculated by the harmonic theory of Allen and Feldman, in r²SCAN+rVV10 without spin, by our plane-wave PAW DFT code. That relaxed the cell's atoms again at its volume, to 0.003 eV/Å, and found its force constants by perturbation theory, at 500 eV and Γ. They were interpolated to 4×4×4 wavevectors, with the long-ranged forces of the Born charges. A mode's diffusivity sums its couplings to the others by the heat flux, and we gave that sum's delta function a Gaussian's standard deviation of 1.1 meV, which is four spacings of the lower half of the modes. The modes have Bose–Einstein statistics, and the structure is frozen at every temperature. Anharmonicity, the long free paths of sound waves, any electrons' heat and a film's interfaces are left out.", "known_error": "It usually reads low, and it failed its check on films. For about 55 bulk oxide glasses at room temperature, it gave a median 0.8 of the measured value, and 0.65 to 1.1 for eight in ten. About a quarter of those were measured as diffusivities, which we multiplied by our own heat capacities. For 19 oxide and nitride films the median was 0.8 too, but that range was 0.5 to 1.6, and it predicted the changes between one laboratory's films no better than assuming none. In–Zn and In–Ga–Zn oxides read 0.45 to 0.75, and no oxide of Hf or Zr could be checked. Other temperatures are nearly unchecked, and the cold values can be much lower still, as Si₃N₄'s was at 100 K.", "at_300_k_w_per_m_k": 0.678, "along_x_y_and_z_at_300_k_w_per_m_k": [0.656, 0.7, 0.68], "by_temperature_w_per_m_k": {"100 K": 0.351, "150 K": 0.475, "200 K": 0.563, "250 K": 0.629, "300 K": 0.678, "400 K": 0.745, "500 K": 0.785, "600 K": 0.81}}, "dielectric_response": {"method": "Perturbation theory in r²SCAN+rVV10 by our DFT code, on a shifted 2×2×2 mesh, with the ions' part from the harmonic modes at Γ. One soft mode can dominate that part in a cell.", "known_error": "These weren't themselves checked against measurements. In 356 oxide cells both constants were a median 2% above those of a method in VASP, whose static constant erred by about 25% against measured oxides. That one was 1.6 to 1.8 times too high for five of nine films with much La or Zr, and only 0.4 to 0.6 of the four highest measured constants, those of Nb₂O₅, SrTa₂O₆, LaLuO₃ and a bismuth borate.", "electronic_dielectric_constant": 4.04, "static_dielectric_constant": 19.6, "mean_born_charges_e": {"La": 4.5, "O": -2.37, "Si": 3.52, "Ta": 6.12}}, "run_times": ["r²SCAN+rVV10 relaxation, perturbation theory with a field and Allen–Feldman sums in our DFT code (100 atoms): 527 s on 16 vCPUs (AMD EPYC)."]}